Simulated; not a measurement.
{"formula": "KLiAg2Cl6", "space_group": "P1", "property": "optical response and colour of a metal", "method": {"name": "r²SCAN+rVV10", "program": "dft", "known_error": "In our tests on 21 metals, its reflectance near 633 nm missed the measured one by 4 percentage points in the median, but by 19 to 28 in copper, TiN and AuAl₂, and in an earlier test by 38 in VN."}, "notes": ["The spectrum is that of independent particles, without local fields or spin–orbit coupling. The free electrons' damping isn't calculated, but taken as 0.1 eV. The transitions between bands are smeared by 0.1 eV, and their lifetimes, which would smooth peaks and dips, are left out.", "A reflectance is a flat surface's at normal incidence, and the colour is that of its mirror reflection in daylight. They and ε are means over polarisations. The film is free-standing and has that mean ε, and the sunlight is AM1.5G. The sphere is far smaller than the wavelength, and a value for a range is a mean over photon energy.", "r²SCAN+rVV10 puts the filled d bands of Ag too high, so any transitions from them begin too low, in a true metal by some tenths of an eV."], "caution": "The crystal's structure or ground state is in some doubt; see the notes after the results.", "values": {"unscreened_plasma_energy_of_free_electrons_eV": null, "polarisation_of_plasmon_and_onset": "none, as they are those of the mean ε", "lowest_plasmon_eV": null, "interband_onset_eV": null, "reflectance_percent": {"450 nm": 13, "550 nm": 23, "633 nm": 29, "650 nm": 30}, "permittivity_at_633_nm": {"ε1": 0.14, "ε2": 2.7}, "interband_ε2": {"0.5 eV": 28, "0.75 eV": 5.5, "1 eV": 3.6, "1.25 eV": 7.2, "1.5 eV": 3.8, "2 eV": 2.5, "3 eV": 1.4, "5 eV": 0.17}, "colour_CIELAB": {"L*": 55, "a*": 3, "b*": 20, "C*": 20}, "sunlight_absorbed_by_an_opaque_piece_percent": 70, "daylight_through_a_10_nm_film_percent": 80, "width_of_hyperbolic_range_eV": 0.6, "absorption_of_a_small_sphere_in_water_um2_per_um3": {"400 to 700 nm": 24, "700 to 1350 nm": 15}, "mean_interband_ε2_from_800_to_2500_nm": 6.9}, "structure": {"cell": {"a": 6.676, "b": 6.83, "c": 6.787, "alpha": 63.65, "beta": 67.52, "gamma": 65}, "sites": [["K", "1a", 0, 0, 0], ["Li", "1a", 0.424, 0.6985, 0.4309], ["Ag", "1a", 0.3182, 0.2634, 0.1851], ["Ag", "1a", 0.8085, 0.7284, 0.6991], ["Cl", "1a", -0.031, 0.4671, 0.0328], ["Cl", "1a", 0.0536, 0.9657, 0.5537], ["Cl", "1a", 0.1893, 0.5223, 0.3904], ["Cl", "1a", 0.4751, 0.9576, 0.0228], ["Cl", "1a", 0.5959, 0.0152, 0.4185], ["Cl", "1a", 0.5899, 0.4867, 0.771]], "relaxed_in": "r²SCAN+rVV10", "starting_structure": "a calculated one from the Alexandria database"}, "ground_state": {"method": "r²SCAN+rVV10", "program": "dft", "energy_above_hull_meV_per_atom": 40, "magnetic_order": "none"}, "notes_on_the_results": {"notes": ["In this method it is a semimetal, whose few free carriers depend on how the Fermi level is smeared. Their plasma energy comes out about 0.5 eV (0.8 at 52° from a, 0.3 at 43° from c and 0.3 at 22° from b), which is too rough to count as a value, and the plasmon gets none either.", "Up to 8 eV, the mean ε₂ of the transitions between bands has a local peak of 7.3 at 1.2 eV. It is already over 1 at 0.3 eV, the lowest energy that is looked at, so no onset is given. But it falls under 1 higher up. Counting only energies below 5 eV, it stays there longest from 3.16 eV, and that stretch ends at 5.96 eV.", "At 633 nm, by axis, ε is −2.9 + 2.4i at 53° from a, 1.2 + 3.7i at 29° from b and 2.0 + 2.1i at 43° from a. Depending on the polarisation, the reflectance runs from 9 to 57%, a contrast of 48 points.", "Between 0.5 and 5 eV, a small sphere of it in water absorbs with its most prominent peak at 2.00 eV, where its cross-section for each volume is 40 μm² per μm³ and ε is −2.6 + 2.1i for the polarisation that absorbs most. The sphere's plasmon needs ε₁ near −3.5 and a small ε₂.", "From 0.52 eV to 1.12 eV the crystal is hyperbolic: ε₁ is negative for one polarisation and positive for another, and in both larger in size than ε₂. The loss matters least at 0.87 eV, where ε is −18 + 6.2i at 49° from a and 7.6 + 2.7i at 10° from b. Its lower end is set by the negative ε₁, and just beyond it ε is −66 + 70i at 48° from a. Its upper end is set by the negative ε₁, and just beyond it ε is −5.7 + 5.8i at 47° from a.", "The remaining notes are on the crystal's structure and ground state.", "The ground state's bands, in r²SCAN+rVV10, touch or overlap only slightly, and that functional can close a real gap."]}, "run_times": {"this_property": ["r²SCAN+rVV10 single point with independent-particle optics (10 atoms, 252 k-points, 114 bands, k·p interpolation between the k-points): 80 s on 16 vCPUs (Intel Xeon)."]}}